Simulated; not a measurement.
{"property": "hyperfine couplings of a paramagnetic defect, as ESR and ENDOR would see them", "host": "wurtzite GaN", "formula": "GaN", "defect": "Mn on a site of Ga next to an interstitial N", "symbol": "Mn_Ga–N_i", "charge": 1, "spin_S": "2", "method": "Every coupling is calculated by DFT, and not measured, in the plane-wave PAW program VASP 6.6.1 (a patched build), with the tensors as in Szász, Hornos, Marsman and Gali (Phys. Rev. B 88, 075202). Each is under its method's name: the screened hybrid HSE06; DD-PBE0, an unscreened hybrid with a share of 1/ε∞ = 0.184 of exact exchange (with ε∞ from r²SCAN in our DFT code); the meta-GGA r²SCAN; or the GGA PBEsol. With less exact exchange a trapped carrier tends to spread further. The cell has 156 sites, on r²SCAN's lattice from our DFT code, with the Γ point alone, a cutoff of 405 eV and the PAW files Ga_d_GW, Mn_pv and N. The starting structure and the spin came from an earlier search over sites, shapes and spins, in r²SCAN and HSE06 in our DFT code. HSE06 relaxed it at that spin, aiming at forces under 0.05 eV/Å. Each method was then made self-consistent at that one structure and spin, from HSE06's orbitals. To show the one k-point's error, which is probably smaller in the hybrids, PBEsol was also run on a 2×2×2 Monkhorst–Pack mesh. The contact term includes VASP's perturbative term for the core's polarisation at Mn and N, which VASP finds with a GGA's potential in every method. It leaves out the frozen core's polarisation at Ga. No zero-field splitting is given, since this method can't give one for spins on heavier atoms or on separate anions. The calculation is scalar-relativistic, with no spin–orbit coupling, and so has no g shift and no orbital term. It has no vibrations either. Nuclear spins, moments and abundances are from EasySpin's table, after Stone (IAEA INDC(NDS)-0658 and 0650).", "lab_check": "For transition-metal guests' own nuclei, the method missed its check against 28 measured couplings: HSE06's median error in a coupling's size was 39%, with 8 within 30%. DD-PBE0's was 39%, r²SCAN's 51% and PBEsol's 48%. Even the 16 d³ and d⁵ ions of V to Fe, which have little orbital moment, were all too small in size in HSE06, by 30 to 57%. The 5 d⁷ and d⁸ ions of Co, Ni and Cu, whose orbital term is left out, were all too large, by 15 to 216%. For nuclei other than transition-metal guests' own, the method passed its check against 73 measured couplings of 45 centres: HSE06's median error in a coupling's size was 7%, with 65 within 30%. DD-PBE0's was 7%, r²SCAN's 10% and PBEsol's 19%. HSE06's median error in 16 measured quadrupole couplings' sizes was 8%, and 58 of 71 centres had the point group of their source's model. Signs weren't checked, and many of the measured values were read from abstracts or from others' tables. Another 8 measured centres have no finished calculation.", "known_error": "In tests in HSE06 on a few centres, the largest coupling of the atom with the most spin changed by up to 7% in a cell twice as large (5 centres, in SiC, AlN, Si₃N₄ and HfO₂), by up to 3% with a higher cutoff and finer grids (9 centres), and by under 1% when relaxed further (10). In the first two of those tests, weaker couplings changed by up to 11% and 6%. All of those were at the Γ point. For five more centres in smaller cells of InGaZnO₄, In₂O₃ and ZnO, three of them at a mean-value point, the higher cutoff and finer grids changed none by over 4%. In narrower gaps the spin reaches further, and the errors are larger: for Se⁺ in Si, in PBEsol, 512 sites on a mesh changed the nearest Si's coupling by about 20%, and a weaker one by over a factor of two. Each PAW file was tested on a few small radicals or free ions, against all-electron X2C in PySCF in the same functional, with the coupling's operator by our own code. Each isotope below has VASP's error in a for the worst test with s-like spin, and for the worst with pure p or d spin, whose a comes from polarisation alone, where there was such a test. Those errors are percentages of the all-electron HSE06 value, and a positive one lies on the side away from zero. With p or d spin, much of r²SCAN's and PBEsol's difference from HSE06 in a is this error in the core's treatment, so b and the atoms' spins compare the functionals more fairly. The field gradients weren't tested in that way. Quadrupole couplings of B, Zn, Ga, Ge and In may be somewhat off. Searching 61 defects again, with three times the random moves, found a lower state at 7 of their 183 stable charges (4%).", "definitions": "Couplings are for H = S·A·I, with the state's whole spin S, and include the sign of the isotope's magnetic moment. The isotropic part a is the contact term. The axial part b is half of the dipolar principal value of largest size, so an axial tensor has a + 2b along its axis and a − b across it. At g = 2, 28.0 MHz splits a line by 1 mT. Vzz is the electric field gradient's principal value of largest size, and η is |Vxx − Vyy|/|Vzz|. In the methods other than HSE06, b and Vzz are from the principal values whose axes lie nearest to HSE06's. An atom's spin is the net spin, in electrons, of all the space that is nearer to it than to any other atom, so a vacancy's is shared among its neighbours. The parts by angular momentum are those within its PAW sphere, which misses much of a diffuse orbital and can take in some of a neighbour's. Places are in Å from the defect's middle. They and the axes are in the Cartesian frame of the primitive cell below. A small v is a vacancy.", "notes": ["The search's lowest state has opposed spins, whose couplings one determinant can't give, so the state with those spins parallel is given by our choice.", "Another state, with Sz = 1, was relaxed too, and in HSE06 lies 0.16 eV below this one, so this isn't HSE06's ground state. That one has opposed spins, and so is a mixture of spin states, whose own energies usually lie further apart.", "Spin lies in the d shell of Mn. Except in high-spin d⁵ and octahedral d³, the missing orbital term can change its couplings by up to a factor of three, or even their sign."], "structure_in_HSE06": {"in_words": "One Mn lies on a 4-fold site of Ga, with 5 N at 1.83 to 2.03 Å. One N lies 0.72 Å from a 4-fold site of N, with 1 N at 1.27 Å, 1 Mn at 1.83 Å and 1 Ga at 1.89 Å. Those two atoms are 1.83 Å apart. Of the host's other atoms, these have drawn apart: Ga–N from 1.95 to 2.95 Å.", "atoms_as_element_x_y_z_spin": ["Mn -0.01 0.01 -1.22 3.18", "N 0.55 -0.32 0.50 0.36", "N -0.54 0.31 0.72 0.18", "Ga 1.91 -1.10 1.55 -0.01", "N -1.62 -0.86 -1.83 0.00", "N -0.06 1.84 -1.83 0.00", "N 1.60 -0.92 -1.85 0.02", "Ga -1.88 -0.96 1.52 0.03", "Ga -0.10 2.11 1.51 0.03"]}, "spin_on_all_atoms_by_element": {"HSE06": {"Ga": 0.13, "Mn": 3.18, "N": 0.69}, "DD-PBE0": {"Ga": 0.14, "Mn": 3.08, "N": 0.79}, "r²SCAN": {"Ga": 0.14, "Mn": 2.99, "N": 0.87}, "PBEsol": {"Ga": 0.18, "Mn": 2.82, "N": 1.0}, "PBEsol on the mesh": {"Ga": 0.19, "Mn": 2.82, "N": 0.99}}, "isotopes": {"⁵⁵Mn": {"I": "5/2", "γ/2π_MHz/T": 10.529, "Q_barn": 0.33, "natural_abundance_percent": 100.0, "tests_on_radicals": {"with pure d spin": {"all_electron_a_in_HSE06_MHz": -291, "VASP's_error_percent": {"HSE06": -9, "r²SCAN": 13, "PBEsol": 0}}}}, "¹⁴N": {"I": "1", "γ/2π_MHz/T": 3.078, "Q_barn": 0.02044, "natural_abundance_percent": 99.632, "tests_on_radicals": {"with s-like spin": {"all_electron_a_in_HSE06_MHz": 127, "VASP's_error_percent": {"HSE06": 2, "r²SCAN": 13, "PBEsol": 5}}, "with pure p spin": {"all_electron_a_in_HSE06_MHz": 26.2, "VASP's_error_percent": {"HSE06": 6, "r²SCAN": 67, "PBEsol": 22}}, "VASP's_error_in_b_in_HSE06_percent": 3}}, "⁶⁹Ga": {"I": "3/2", "γ/2π_MHz/T": 10.248, "Q_barn": 0.171, "natural_abundance_percent": 60.108, "tests_on_radicals": {"with s-like spin": {"all_electron_a_in_HSE06_MHz": 1783, "VASP's_error_percent": {"HSE06": -1, "r²SCAN": -3, "PBEsol": 0}}, "with pure p spin": {"all_electron_a_in_HSE06_MHz": -310, "VASP's_error_percent": {"HSE06": 22, "r²SCAN": 31, "PBEsol": 5}}, "VASP's_error_in_b_in_HSE06_percent": -2}}}, "about_the_shells": "No symmetry was imposed on the runs. The approximate point group has those of the crystal's operations that keep the nearby atoms within 0.07 Å (0.2 Å in a flexible network, if its bonds match), and the main spins and their couplings within 15%, in HSE06 or on a mesh if one was run. Spins and tensors are averaged over it, since the supercell and its k-point often have less symmetry than the defect. Where they split like nuclei by more than that, the group found is too low. A shell is the nuclei of one element that lie about as far from the defect's middle and whose principal values match within about 5% of the largest, by symmetry or by chance. Its values are their mean, and its place, neighbours and axis are those of one of them. Only the defect's own atoms, those with the most spin and the most strongly coupled are given, and none that lies nearly as close to the defect's image in the next cell. The values are for one frozen structure, whose spin can be gathered on fewer atoms than ESR finds. A real centre that hops or tunnels between like distortions shows their average, and one on another of the host's sites may differ.", "approximate_point_group": "Cs", "shells": [{"nucleus": "⁵⁵Mn", "count": 1, "role": "the defect's own and the one with the most spin in HSE06", "place_Å": "-0.01 0.01 -1.22", "neighbours": "5 N at 1.83 to 2.03 Å", "spin_on_each_atom": {"HSE06": 3.184, "DD-PBE0": 3.078, "r²SCAN": 2.989, "PBEsol": 2.817, "PBEsol on the mesh": 2.82}, "spin_in_its_sphere_in_HSE06": {"s": 0.021, "p": 0.052, "d": 3.052}, "isotropic_a_MHz": {"HSE06": -75.1, "DD-PBE0": -73.2, "r²SCAN": -55.8, "PBEsol": -63.1, "PBEsol on the mesh": -63.1}, "core's_part_of_a_in_HSE06_MHz": -193, "axial_b_MHz": {"HSE06": -18.0, "DD-PBE0": -18.9, "r²SCAN": -18.3, "PBEsol": -19.8, "PBEsol on the mesh": -19.8}, "principal_values_in_HSE06_MHz": [-111, -61.5, -52.6], "axis_of_b_in_HSE06": "0.79 -0.46 0.40", "quadrupole_coupling_eQVzz/h_MHz": {"HSE06": 50.0, "DD-PBE0": 47.0, "r²SCAN": 42.4, "PBEsol": 37.1, "PBEsol on the mesh": 37.4}, "η_in_HSE06": 0.15}, {"nucleus": "¹⁴N", "count": 1, "role": "the defect's own", "place_Å": "0.55 -0.32 0.50", "from_the_nearest_atom_with_the_most_spin_Å": 1.83, "neighbours": "1 N at 1.27 Å, 1 Mn at 1.83 Å and 1 Ga at 1.89 Å", "spin_on_each_atom": {"HSE06": 0.36, "DD-PBE0": 0.359, "r²SCAN": 0.363, "PBEsol": 0.319, "PBEsol on the mesh": 0.322}, "spin_in_its_sphere_in_HSE06": {"s": 0.009, "p": 0.213}, "isotropic_a_MHz": {"HSE06": 4.07, "DD-PBE0": 3.65, "r²SCAN": 6.79, "PBEsol": 2.38, "PBEsol on the mesh": 2.46}, "core's_part_of_a_in_HSE06_MHz": -4.26, "axial_b_MHz": {"HSE06": 6.26, "DD-PBE0": 5.79, "r²SCAN": 5.56, "PBEsol": 4.33, "PBEsol on the mesh": 4.37}, "principal_values_in_HSE06_MHz": [16.6, -3.78, -0.58], "axis_of_b_in_HSE06": "0.50 0.87 0.00", "quadrupole_coupling_eQVzz/h_MHz": {"HSE06": -1.46, "DD-PBE0": -1.51, "r²SCAN": -1.66, "PBEsol": -1.55, "PBEsol on the mesh": -1.57}, "η_in_HSE06": 0.46}, {"nucleus": "¹⁴N", "count": 1, "role": "the defect's own", "place_Å": "-0.54 0.31 0.72", "from_the_nearest_atom_with_the_most_spin_Å": 2.03, "neighbours": "1 N at 1.27 Å, 2 Ga at 2.01 Å and 1 Mn at 2.03 Å", "spin_on_each_atom": {"HSE06": 0.184, "DD-PBE0": 0.208, "r²SCAN": 0.218, "PBEsol": 0.233, "PBEsol on the mesh": 0.233}, "spin_in_its_sphere_in_HSE06": {"s": 0.005, "p": 0.115}, "isotropic_a_MHz": {"HSE06": 2.4, "DD-PBE0": 2.69, "r²SCAN": 5.26, "PBEsol": 3.4, "PBEsol on the mesh": 3.4}, "core's_part_of_a_in_HSE06_MHz": -2.34, "axial_b_MHz": {"HSE06": 4.43, "DD-PBE0": 4.18, "r²SCAN": 4.0, "PBEsol": 3.4, "PBEsol on the mesh": 3.4}, "principal_values_in_HSE06_MHz": [11.3, -4.03, -0.04], "axis_of_b_in_HSE06": "0.50 0.87 0.00", "quadrupole_coupling_eQVzz/h_MHz": {"HSE06": -1.58, "DD-PBE0": -1.68, "r²SCAN": -1.79, "PBEsol": -1.79, "PBEsol on the mesh": -1.78}, "η_in_HSE06": 0.29}, {"nucleus": "⁶⁹Ga", "count": 2, "place_Å": "-0.10 2.11 1.51", "from_the_nearest_atom_with_the_most_spin_Å": 3.44, "neighbours": "4 N at 1.90 to 2.01 Å", "spin_on_each_atom": {"HSE06": 0.03, "DD-PBE0": 0.03, "r²SCAN": 0.03, "PBEsol": 0.031, "PBEsol on the mesh": 0.031}, "spin_in_its_sphere_in_HSE06": {"s": 0.005, "p": 0.028, "d": 0.008}, "isotropic_a_MHz": {"HSE06": 17.1, "DD-PBE0": 16.4, "r²SCAN": 17.8, "PBEsol": 16.2, "PBEsol on the mesh": 17.7}, "axial_b_MHz": {"HSE06": 5.27, "DD-PBE0": 5.32, "r²SCAN": 5.21, "PBEsol": 5.12, "PBEsol on the mesh": 5.16}, "principal_values_in_HSE06_MHz": [27.6, 11.9, 11.7], "axis_of_b_in_HSE06": "0.04 0.90 0.44", "quadrupole_coupling_eQVzz/h_MHz": {"HSE06": 51.7, "DD-PBE0": 51.3, "r²SCAN": 49.8, "PBEsol": 49.0, "PBEsol on the mesh": 49.1}, "η_in_HSE06": 0.21}, {"nucleus": "⁶⁹Ga", "count": 2, "place_Å": "-1.63 2.78 -1.17", "from_the_nearest_atom_with_the_most_spin_Å": 3.22, "neighbours": "4 N at 1.93 to 1.96 Å", "spin_on_each_atom": {"HSE06": 0.009, "DD-PBE0": 0.009, "r²SCAN": 0.01, "PBEsol": 0.013, "PBEsol on the mesh": 0.013}, "spin_in_its_sphere_in_HSE06": {"s": 0.004, "p": 0.006, "d": 0.002}, "isotropic_a_MHz": {"HSE06": 16.5, "DD-PBE0": 16.9, "r²SCAN": 18.5, "PBEsol": 20.9, "PBEsol on the mesh": 21.6}, "axial_b_MHz": {"HSE06": 1.13, "DD-PBE0": 1.18, "r²SCAN": 1.22, "PBEsol": 1.38, "PBEsol on the mesh": 1.37}, "principal_values_in_HSE06_MHz": [18.7, 15.7, 15.0], "axis_of_b_in_HSE06": "0.77 -0.55 -0.32", "quadrupole_coupling_eQVzz/h_MHz": {"HSE06": -6.42, "DD-PBE0": -6.41, "r²SCAN": -6.32, "PBEsol": -6.27, "PBEsol on the mesh": -6.36}, "η_in_HSE06": 0.31}, {"nucleus": "⁶⁹Ga", "count": 1, "place_Å": "1.91 -1.10 1.55", "from_the_nearest_atom_with_the_most_spin_Å": 3.54, "neighbours": "4 N at 1.89 to 1.91 Å", "spin_on_each_atom": {"HSE06": -0.009, "DD-PBE0": -0.006, "r²SCAN": -0.006, "PBEsol": -0.002, "PBEsol on the mesh": -0.002}, "spin_in_its_sphere_in_HSE06": {"s": -0.004, "p": -0.014, "d": 0.002}, "isotropic_a_MHz": {"HSE06": -14.4, "DD-PBE0": -12.5, "r²SCAN": -11.9, "PBEsol": -8.8, "PBEsol on the mesh": -8.73}, "axial_b_MHz": {"HSE06": -1.42, "DD-PBE0": -1.08, "r²SCAN": -0.89, "PBEsol": -0.47, "PBEsol on the mesh": -0.49}, "principal_values_in_HSE06_MHz": [-17.3, -13.1, -12.9], "axis_of_b_in_HSE06": "0.81 -0.47 0.35", "quadrupole_coupling_eQVzz/h_MHz": {"HSE06": 36.8, "DD-PBE0": 36.0, "r²SCAN": 34.1, "PBEsol": 32.8, "PBEsol on the mesh": 32.7}, "η_in_HSE06": 0.08}, {"nucleus": "⁶⁹Ga", "count": 2, "place_Å": "-0.02 1.85 -3.79", "from_the_nearest_atom_with_the_most_spin_Å": 3.17, "neighbours": "4 N at 1.94 to 1.96 Å", "spin_on_each_atom": {"HSE06": 0.009, "DD-PBE0": 0.009, "r²SCAN": 0.01, "PBEsol": 0.012, "PBEsol on the mesh": 0.012}, "spin_in_its_sphere_in_HSE06": {"s": 0.003, "p": 0.006, "d": 0.001}, "isotropic_a_MHz": {"HSE06": 14.2, "DD-PBE0": 14.6, "r²SCAN": 16.2, "PBEsol": 17.6, "PBEsol on the mesh": 18.2}, "axial_b_MHz": {"HSE06": 1.15, "DD-PBE0": 1.18, "r²SCAN": 1.22, "PBEsol": 1.37, "PBEsol on the mesh": 1.36}, "principal_values_in_HSE06_MHz": [16.5, 13.3, 12.8], "axis_of_b_in_HSE06": "-0.01 -0.10 1.00", "quadrupole_coupling_eQVzz/h_MHz": {"HSE06": 6.95, "DD-PBE0": 6.93, "r²SCAN": 6.86, "PBEsol": 6.79, "PBEsol on the mesh": 6.81}, "η_in_HSE06": 0.22}, {"nucleus": "⁶⁹Ga", "count": 2, "place_Å": "1.56 2.74 -1.17", "from_the_nearest_atom_with_the_most_spin_Å": 3.16, "neighbours": "4 N at 1.94 to 1.97 Å", "spin_on_each_atom": {"HSE06": 0.005, "DD-PBE0": 0.006, "r²SCAN": 0.007, "PBEsol": 0.009, "PBEsol on the mesh": 0.01}, "spin_in_its_sphere_in_HSE06": {"s": 0.003, "p": 0.002}, "isotropic_a_MHz": {"HSE06": 12.2, "DD-PBE0": 12.3, "r²SCAN": 13.9, "PBEsol": 14.8, "PBEsol on the mesh": 16.1}, "axial_b_MHz": {"HSE06": 0.65, "DD-PBE0": 0.69, "r²SCAN": 0.7, "PBEsol": 0.86, "PBEsol on the mesh": 0.85}, "principal_values_in_HSE06_MHz": [13.5, 11.7, 11.3], "axis_of_b_in_HSE06": "0.59 0.80 0.12", "quadrupole_coupling_eQVzz/h_MHz": {"HSE06": 7.24, "DD-PBE0": 7.14, "r²SCAN": 6.9, "PBEsol": 6.68, "PBEsol on the mesh": 6.62}, "η_in_HSE06": 0.99}], "agreement_between_methods": {"about": "Each is against HSE06. The overlap is 1 − Σ|s − s′|/Σ(|s| + |s′|) over all atoms, and is 1 where their spins are the same. The counts and the mean are over the shells above that have a principal value of 5 MHz or more in HSE06, and the mean is of the changes' sizes, in the principal value whose axis lies nearest to that of HSE06's largest.", "DD-PBE0": {"overlap_of_the_atoms'_spins": 0.97, "shells_with_the_same_sign_of_a": "8 of 8", "same_strongest_shell": true, "mean_change_in_the_largest_principal_value_percent": 4}, "r²SCAN": {"overlap_of_the_atoms'_spins": 0.95, "shells_with_the_same_sign_of_a": "8 of 8", "same_strongest_shell": true, "mean_change_in_the_largest_principal_value_percent": 13}, "PBEsol": {"overlap_of_the_atoms'_spins": 0.9, "shells_with_the_same_sign_of_a": "8 of 8", "same_strongest_shell": true, "mean_change_in_the_largest_principal_value_percent": 21}}, "host_crystal": {"space_group": "P6_3mc", "primitive_cell_Å": ["3.1839 0.0000 0.0000", "-1.5920 2.7574 0.0000", "0.0000 0.0000 5.1846"], "supercell_matrix": [[3, -1, 1], [-2, -3, 2], [1, -2, -2]], "nearest_image_Å": 12.6}, "run_times": ["a rough start in PBEsol or PBEsol+U, an HSE06 relaxation, and the couplings in HSE06 and then in the three other methods, and in PBEsol on a mesh, in VASP (157 atoms): 18,525 s on 32 vCPUs (AMD EPYC).", "a rough start in PBEsol or PBEsol+U and an HSE06 relaxation of the other state, in VASP (157 atoms): 12,846 s on 32 vCPUs (AMD EPYC)."]}